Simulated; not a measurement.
{"formula": "Rh2PtZn8", "space_group": "Immm", "property": "optical response and colour of a metal", "method": {"name": "r²SCAN", "program": "dft", "known_error": "In our tests on 21 metals, its reflectance near 633 nm missed the measured one by 4 percentage points in the median, but by 19 to 28 in copper, TiN and AuAl₂, and in an earlier test by 38 in VN."}, "notes": ["The spectrum is that of independent particles, without local fields or spin–orbit coupling. The free electrons' damping isn't calculated, but taken as 0.1 eV. The transitions between bands are smeared by 0.1 eV, and their lifetimes, which would smooth peaks and dips, are left out.", "A reflectance is a flat surface's at normal incidence, and the colour is that of its mirror reflection in daylight. They and ε are means over polarisations. The film is free-standing and has that mean ε, and the sunlight is AM1.5G. The sphere is far smaller than the wavelength, and a value for a range is a mean over photon energy.", "The lowest plasmon is taken as the first energy at which ε₁ rises through zero with an ε₂ under 2, or under 5 if that zero is sharp. The strongest peak of energy loss can lie far higher. Over 8 eV ε₁ often grazes zero, so the plasmon can be many eV wide, and another zero could have counted. Its energy hasn't been tested against measurement."], "values": {"unscreened_plasma_energy_of_free_electrons_eV": 5.35, "least_unscreened_plasma_energy_over_polarisations_eV": 3.85, "polarisation_of_plasmon_and_onset": "along a", "lowest_plasmon_eV": 13.8, "interband_onset_eV": null, "reflectance_percent": {"450 nm": 51, "550 nm": 57, "633 nm": 58, "650 nm": 58}, "permittivity_at_633_nm": {"ε1": -3.7, "ε2": 17}, "interband_ε2": {"0.5 eV": 75, "0.75 eV": 52, "1 eV": 32, "1.25 eV": 20, "1.5 eV": 16, "2 eV": 17, "3 eV": 8.6, "5 eV": 8.8}, "plasmonic_quality_−ε1/ε2_at_633_nm": 0.22, "colour_CIELAB": {"L*": 80, "a*": -2, "b*": 6, "C*": 6}, "sunlight_absorbed_by_an_opaque_piece_percent": 37, "daylight_through_a_10_nm_film_percent": 28, "width_of_hyperbolic_range_eV": 0.0, "absorption_of_a_small_sphere_in_water_um2_per_um3": {"400 to 700 nm": 22, "700 to 1350 nm": 5.4}, "mean_interband_ε2_from_800_to_2500_nm": 37}, "structure": {"cell": {"a": 4.108, "b": 6.683, "c": 11.358}, "sites": [["Rh", "4i", 0, 0, 0.2935], ["Pt", "2a", 0, 0, 0], ["Zn", "4h", 0, 0.1879, 0.5], ["Zn", "4j", 0.5, 0, 0.1485], ["Zn", "8l", 0, 0.2957, 0.1473]], "relaxed_in": "r²SCAN", "starting_structure": "a calculated one from the Alexandria database"}, "ground_state": {"method": "r²SCAN", "program": "dft", "energy_above_hull_meV_per_atom": 62, "magnetic_order": "none"}, "notes_on_the_results": {"notes": ["The free electrons' plasma energy is 5.35 eV (6.5 along a, 5.4 along b and 3.8 along c). The plasmon is given for light polarised along a, where the crystal conducts best. That polarisation's ε₁ first rises through zero at 3.07 eV, but with an ε₂ of 6.9 that is too damped to count as a plasmon. The lowest zero that is sharp, or has little loss, is the plasmon at 13.80 eV.", "Up to 8 eV, the mean ε₂ of the transitions between bands has a local peak of 11 at 4.2 eV. For light polarised along a, the ε₂ of the transitions between bands is already over 1 at 0.3 eV, the lowest energy that is looked at, so no onset is given. A clear window, in which it stays under 1 just above the plasmon, is looked for only where the plasmon lies under 5 eV.", "At 633 nm, by axis, ε is −7.3 + 12i along a, −7.1 + 18i along b and 3.3 + 21i along c. Depending on the polarisation, it reflects 61% along a, 61% along b and 52% along c, a contrast of 9 points.", "The absorption of a small sphere of it in water has no strong, clear peak between 0.5 and 5 eV, but rises to 58 μm² per μm³ by 5 eV. The sphere's plasmon needs ε₁ near −3.5 and a small ε₂.", "From 1.46 eV to 2.31 eV, ε₁ is negative for one polarisation and positive for another, and that is the widest of several such stretches. But to count as hyperbolic it has to be larger in size than ε₂ in both, and no such range is 0.05 eV wide. Within that stretch it comes nearest at 1.79 eV, where ε is −10 + 11i along a, −8.2 + 20i along b and 5.8 + 18i along c."]}, "run_times": {"this_property": ["r²SCAN single point with independent-particle optics (11 atoms, 432 k-points, 141 bands, k·p interpolation between the k-points): 2.3 min on 4 vCPUs (AMD EPYC)."]}}